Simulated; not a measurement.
{"formula": "CuScS2", "space_group": "P3m1", "property": "point defect", "of": {"defect": "Sc on Cu's site"}, "method": {"name": "HSE06 supercell at one k-point, with the atoms held where r²SCAN left them after a search in PBEsol, and corrected for its size", "program": "VASP 6.6.1, with our DFT code for the band gap and the permittivities, and pydefect 0.10.1 for the correction", "known_error": "This sort of defect wasn't checked systematically, but donors' levels deeper than 0.1 eV were 0.3 eV from measured ones on average, and anion vacancies' 0.5 eV."}, "notes": ["Charges from +2 to −4 were calculated, in a supercell of 48 atoms whose images lie 9.6 Å apart. There, at one mean-value k-point, away from Γ, VASP relaxed 25 defect structures with PBEsol, and then, with r²SCAN, the best at each charge that the defect held. A relaxation stops, often at its first step in the second functional, once it is predicted to gain under 4 meV more in the first or 8 meV in the second, and that gain is counted. One that runs out of steps may have up to 50 meV left. The size correction (after Kumagai and Oba) uses a static permittivity of 12 to 21 by axis.", "Where Sc has a partly filled d or f shell, its levels are less sure, since its structures and spins are r²SCAN's, and a hybrid too can misplace such a shell.", "Each charge's spin was chosen in PBEsol, at a k-point that splits degenerate levels, so a higher one may be the true one. Only the nearest neighbours are listed, so longer bonds may be left out.", "The remaining notes are on the crystal's structure and ground state.", "r²SCAN puts Cu's and Ag's filled d levels too high, so such a compound's gap is typically 0.6 to 1.1 eV too narrow, and can close."], "caution": "Some of these results are doubtful; see the notes after them.", "values": {"host_band_gap_eV": 1.89, "stable_charges": [2, 1, 0], "transition_levels": [{"charges": "+2/+1", "above_valence_band_eV": 1.39, "below_conduction_band_eV": 0.51}, {"charges": "+1/0", "above_valence_band_eV": null, "below_conduction_band_eV": null}]}, "structure": {"cell": {"a": 3.735, "c": 5.997}, "sites": [["Cu", "1a", 0, 0, 0], ["Sc", "1b", "1/3", "2/3", 0.3989], ["S", "1a", 0, 0, 0.6232], ["S", "1c", "2/3", "1/3", 0.1401]], "relaxed_in": "r²SCAN", "starting_structure": "a measured one from the Crystallography Open Database"}, "ground_state": {"method": "r²SCAN", "program": "our DFT code", "energy_above_hull_meV_per_atom": 0, "magnetic_order": "none"}, "notes_on_the_results": {"notes": ["VASP then ran HSE06 on five of the defect's structures and on the perfect cell, with the atoms held. Those are the states that were stable in r²SCAN or might become so, and the hybrid hasn't tested any other charge. The valence-band top is the perfect cell's highest level, moved by r²SCAN's step from its k-point to the true top, and the gap of 1.9 eV is HSE06's by our DFT code.", "A carrier is widely spread in the hybrid. In so small a cell its exchange with itself and the size correction then make its level too deep, so that isn't settled.", "A charge of −1 isn't counted, since its last carriers are probably the band's own, which only so small a cell holds near the defect.", "As the Fermi level rises through the gap, the defect's charge seems to go from +2 to +1, then 0, then −1. (+2/+1) lies 1.39 eV above the valence-band top and 0.51 eV below the conduction-band bottom. (+1/0) isn't settled, and came out 1.65 eV above the valence-band top and 0.24 eV below the conduction-band bottom. (0/−1) isn't settled, and came out 1.77 eV above the valence-band top and 0.13 eV below the conduction-band bottom.", "Counting from the valence-band top, the study from r²SCAN's energies, in the same gap, has (+2/+1) at 1.50 eV; (+1/0) not settled. That study's energy at a charge of +1 isn't plain r²SCAN's, whose self-interaction tends to spread a carrier. The trapped electron's energy is taken from its orbital, as calculated in the same structure without that carrier. Not all of that study's levels are settled.", "At a charge of +2, it has 4 S at 2.38 to 2.42 Å, where Cu had 4 S at 2.26 to 2.31 Å. At a charge of +1, with one unpaired electron and 66% of the atoms' spin on two Sc, it has 4 S at 2.40 to 2.44 Å, where Cu had 4 S at 2.26 to 2.31 Å. At a charge of 0, with two unpaired electrons and 64% of the atoms' spin on three Sc, it has 4 S at 2.40 to 2.43 Å, where Cu had 4 S at 2.26 to 2.31 Å. At a charge of −1, with three unpaired electrons and 67% of the atoms' spin on four Sc, it has 4 S at 2.43 Å, where Cu had 4 S at 2.26 to 2.31 Å.", "At a charge of 0 and −1 a carrier has a wide orbital, which in so small a cell gains up to 0.15 eV too much by exchange with itself, so it may be bound that much less. With self-interaction taken out, the study in r²SCAN traps an electron 0.39 eV from the conduction-band bottom, at a charge of +1. Methods can differ by half an eV or more on such a carrier, even on one structure."]}, "run_times": {"this_property": ["Our DFT code, r²SCAN single point (4 atoms, 144 k-points): 5 s on 4 vCPUs (AMD EPYC).", "Our DFT code, HSE06 single point with band energies (4 atoms, 243 k-points, bands at 2 k-points): 26 s on 16 vCPUs (AMD EPYC).", "Our DFT code, r²SCAN single point with band energies (4 atoms, 288 k-points, bands at 4 k-points): 6 s on 4 vCPUs (AMD EPYC).", "Our DFT code, r²SCAN DFPT Γ-point phonons, permittivity and Born charges with their ground state (4 atoms, 243 k-points, further k-points of its own for the field's response): 38 s on 4 vCPUs (AMD EPYC).", "pydefect, finite-size charge corrections, 33 runs: 2 to 4 s each on 4 vCPUs, summing to 81 s.", "Its runs, timed or not, include those on the perfect crystal, and the semilocal search for the defect's structures."]}}